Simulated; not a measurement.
{"formula": "BiZn2O2(PO4)", "space_group": "Pnma", "property": "refractive index and optical absorption", "method": {"name": "r²SCAN with spin–orbit coupling, by independent particles, with the shift that would give HSE06's gap without the coupling, and without excitons, local fields or phonons", "program": "dft", "known_error": "In our tests it missed 15 measured gaps of compounds of Tl, Pb or Bi by 0.4 eV on average, mostly too low, and eight refractive indices were 4% too high."}, "notes": ["Each transition is smeared by 0.1 eV, which limits how well an onset is placed.", "The remaining notes are on the crystal's structure and ground state.", "With spin–orbit coupling a gap in r²SCAN is usually too narrow, so it needn't be nearer the real one than the gap without."], "caution": "The crystal's structure or ground state is in some doubt; see the notes after the results.", "values": {"refractive_index_at_long_wavelengths": 1.93, "electronic_permittivity": 3.71, "refractive_index_at_589_nm": 1.97, "refractive_index_at_589_nm_by_polarisation": {"along a": 1.91, "along b": 2.0, "along c": 1.98}, "birefringence_at_long_wavelengths": 0.082, "birefringence_at_589_nm": 0.095, "abbe_number": 34, "onset_of_direct_absorption_at_1_per_μm_eV": 4.34, "onset_above_band_gap_eV": 0.11, "onset_of_direct_absorption_at_10_per_μm_eV": 5.47, "direct_absorption_at_589_nm_per_μm": 0, "efficiency_of_an_ideal_solar_cell_0.5_μm_thick_by_direct_absorption_percent": 0.0}, "structure": {"cell": {"a": 11.909, "b": 5.282, "c": 7.805}, "sites": [["Bi", "4c", 0.0994, 0.25, 0.0137], ["Zn", "4c", 0.3983, 0.25, 0.1938], ["Zn", "4c", 0.4083, 0.25, 0.7996], ["P", "4c", 0.1984, 0.25, 0.4744], ["O", "4c", 0.2449, 0.25, 0.2907], ["O", "4c", 0.293, 0.25, 0.6062], ["O", "8d", 0.0057, 0.5027, 0.8277], ["O", "8d", 0.1259, 0.0067, 0.494]], "relaxed_in": "r²SCAN", "starting_structure": "a calculated one from the Materials Project"}, "ground_state": {"method": "r²SCAN", "program": "dft", "energy_above_hull_meV_per_atom": 11, "magnetic_order": "none"}, "notes_on_the_results": {"notes": ["Every transition is moved up by 1.13 eV, which without the coupling would make the least direct gap 4.67 eV, as in HSE06. The coupling narrows r²SCAN's least direct gap by 0.35 eV, to 3.20 eV, which the shift makes 4.32 eV. It narrows r²SCAN's band gap by 0.33 eV, and the same change turns the 4.55 eV in HSE06 into 4.22 eV.", "Some polarisation reaches 1 per μm at 4.32 eV, and at 5.02 eV all of them do, a spread of 0.70 eV. By axis, it is first reached at 4.98 eV along a, 4.32 eV along b and 5.02 eV along c.", "Up to 11 eV, the mean ε₂, smoothed, has peaks of 0.25 at 4.6 eV, 4.4 at 6.2 eV and 3.7 at 8.0 eV.", "Without the coupling, by the same functional and shift, absorption would reach 1 per μm at 4.70 eV, which is 0.15 eV above its band gap of 4.55 eV; the spread between polarisations would be 0.99 eV; the index at 589 nm would be 1.95; the Abbe number would be 38.9; a film's efficiency would be 0.0%.", "The remaining notes are on the crystal's structure and ground state.", "The ground state's band edges weren't searched for again with spin–orbit coupling, so its gap with that may be too wide.", "Without spin–orbit coupling, a wide gap in r²SCAN of an oxide of Bi is typically within about 10% of the measured edge of absorption."]}, "run_times": {"this_property": ["r²SCAN single point (40 atoms, 24 k-points): 27 s on 4 vCPUs (AMD EPYC).", "HSE06 single point with band energies (40 atoms, 18 k-points, bands at 4 k-points): 59 s on 16 vCPUs (AMD EPYC).", "r²SCAN+SOC single point with band energies (40 atoms, 24 k-points, with a search for the band edges over many further k-points): 31 s on 16 vCPUs (AMD EPYC).", "r²SCAN+SOC single point with independent-particle optics (40 atoms, 30 k-points, 810-point k-mesh for the optics, 220 empty bands): 2.7 h on 32 vCPUs (AMD EPYC).", "r²SCAN single point with independent-particle optics (40 atoms, 30 k-points, 810-point k-mesh for the optics, 110 empty bands): 7.7 min on 16 vCPUs (AMD EPYC).", "r²SCAN single point with independent-particle optics (40 atoms, 36 k-points, 110 empty bands): 20 min on 4 vCPUs (AMD EPYC).", "Together these used 91 vCPU-hours."]}}